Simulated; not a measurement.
{"formula": "InGeIrO6", "space_group": "P-31c", "property": "orbital make-up of the electronic states", "method": {"name": "r²SCAN, with Löwdin's projections of the states", "program": "our DFT code", "known_error": "In our tests on 61 crystals, our DFT code and VASP agreed within 0.05 eV on a centre and 1 point on a share nine times in ten, but another choice of orbitals often changes a share by 10 to 60% of itself, and typically moves a centre by 0.1 eV, or by 0.3 for an early metal's d and 0.7 for a metal's p."}, "notes": ["Our DFT code projects the states on free atoms' orbitals, made orthogonal by Löwdin's method, and our own script averages over energy, so counts and shares are approximate.", "A shell's centre is the mean energy of the middle 80% of its filled states, over all its element's atoms, and its marks are the means around their 10% and 90% points. Its count includes its share of the bonds, so a formally empty shell has one too.", "What a shell has below the lowest energy that is counted, as in the 2s bands of N, O and F, is left out, so its count can be short.", "Energies are from the valence-band top, and states are counted down to −12 eV, or −17 for In 5s and Ge 4s. A shell may have gaps between its marks, so its centre is a mean and needn't be a level. Weight in a distant band can pull a mark far out, and the centre too.", "The shares of the highest filled and the lowest empty state are means over any states that are degenerate with them. Those within 0.3 eV can differ, since a flatter band nearby can outweigh that state.", "The rest of the states lies in shells that aren't named, such as most elements' outer s, or in no orbital, as between the atoms. Most metals' empty p shells aren't projected on, so their neighbours' counts and shares take in part of that weight.", "These states are calculated without spin–orbit coupling, which would split In 5p and Ir 5d, and could mix or swap the make-up of the band edges.", "The remaining notes are on the crystal's structure and ground state.", "With spin–orbit coupling a gap in r²SCAN is usually too narrow, so it needn't be nearer the real one than the gap without.", "The magnetic orders were compared without spin–orbit coupling, which is strong on Ir, and can change which is lowest.", "r²SCAN can choose the wrong magnetic order, or give one to a crystal that really has none."], "caution": "The crystal's structure or ground state is in some doubt; see the notes after the results.", "values": {"filled_shells": {"In 5s": {"electrons_per_atom": 0.5, "centre_eV": -6.46, "lower_mark_eV": -8.7, "upper_mark_eV": -2.8}, "In 5p": {"electrons_per_atom": 0.7, "centre_eV": -5.06, "lower_mark_eV": -7.6, "upper_mark_eV": -2.2}, "Ge 4s": {"electrons_per_atom": 0.6, "centre_eV": -8.41, "lower_mark_eV": -9.4, "upper_mark_eV": -3.5}, "Ge 4p": {"electrons_per_atom": 0.9, "centre_eV": -5.9, "lower_mark_eV": -7.5, "upper_mark_eV": -3.0}, "Ir 5d": {"electrons_per_atom": 6.4, "centre_eV": -4.15, "lower_mark_eV": -7.4, "upper_mark_eV": -0.4}, "O 2p": {"electrons_per_atom": 4.9, "centre_eV": -4.09, "lower_mark_eV": -7.3, "upper_mark_eV": -1.7}}, "shares_within_0.3_eV_of_the_valence_band_top_percent": {"Ir 5d": 59, "O 2p": 32, "In 5p": 2, "Ge 4s": 1, "In 5s": 1, "Ge 4p": 1, "the rest": 3}, "shares_within_0.3_eV_of_the_conduction_band_bottom_percent": {"Ir 5d": 51, "O 2p": 45, "Ge 4s": 1, "Ge 4p": 1, "In 5s": 1, "the rest": 2}, "shares_of_the_highest_filled_state_percent": {"Ir 5d": 54, "O 2p": 39, "In 5s": 3, "In 5p": 2, "the rest": 2}, "shares_of_the_lowest_empty_state_percent": {"Ir 5d": 49, "O 2p": 46, "Ge 4s": 2, "In 5s": 1, "the rest": 2}}, "structure": {"cell": {"a": 5.054, "c": 9.058}, "sites": [["In", "2b", 0, 0, 0], ["Ge", "2c", "1/3", "2/3", 0.25], ["Ir", "2d", "2/3", "1/3", 0.25], ["O", "12i", 0.0095, 0.3615, 0.1367]], "relaxed_in": "r²SCAN", "starting_structure": "a calculated one from the Alexandria database"}, "ground_state": {"method": "r²SCAN", "program": "our DFT code", "energy_above_hull_meV_per_atom": 37, "magnetic_order": "antiferromagnetic"}, "notes_on_the_results": {"notes": ["The remaining notes are on the crystal's structure and ground state.", "Without a U, the gap in r²SCAN of a compound with moments on an open d shell can be several times too narrow.", "By the formula's charges, its Ir has four 5d electrons, and in an octahedron spin–orbit coupling usually leaves such an ion with no moment (J = 0). So the real crystal may well have no moments on Ir, and no order of them. In our tests K₂OsBr₆ and Ba₂YIrO₆ kept their moments even with the coupling, though both are really non-magnetic (Warzanowski et al., doi:10.1103/PhysRevB.108.125120, 2023; and Hammerath et al., arXiv:1707.06027, 2017)."]}, "run_times": {"this_property": ["Our DFT code, r²SCAN single point with density of states (18 atoms, 196 k-points, 1,014-point k-mesh for the density of states, spin-polarised): 80 s on 16 vCPUs (AMD EPYC)."]}}